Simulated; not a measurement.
{"formula": "LaPdBi", "space_group": "F-43m", "property": "relaxed structure and ground state", "method": {"name": "BLYP", "program": "dft", "in_general": "The crystal is relaxed with density functional theory in a plane-wave PAW code, using BLYP, a GGA functional, with spin. DFT starts from a learned potential's guess (PET-MAD or PET-OMat) where that lies near the starting structure, and from the starting structure too where the guess goes far. A few collinear magnetic orders are tried wherever a moment survives, and the relaxation keeps the starting symmetry unless such an order lowers it. All this is at 0 K, for perfectly ordered crystals, without zero-point energy, spin–orbit coupling, a Hubbard U or long-range dispersion forces."}, "structure": {"cell": {"a": 7.103}, "sites": [["La", "4a", 0, 0, 0], ["Pd", "4c", 0.25, 0.25, 0.25], ["Bi", "4b", 0.5, 0.5, 0.5]], "relaxed_in": "BLYP", "starting_structure": "a calculated one from the Materials Project", "before_relaxation": {"space_group": "F-43m", "cell": {"a": 6.925}, "sites": [["La", "4a", 0, 0, 0], ["Pd", "4c", 0.25, 0.25, 0.25], ["Bi", "4b", 0.5, 0.5, 0.5]]}}, "values": {"volume_Å3_per_atom": 29.86, "density_g_per_cm3": 8.42, "formation_energy_eV_per_atom": -1.022, "band_gap_eV": 0.0, "magnetic_order": "none"}, "notes_on_the_results": {"notes": ["Relaxed LaPdBi: space group F-43m, 3 atoms in the primitive cell, 29.86 Å³ per atom, 8.42 g/cm³", "Neighbours: La has 4 Pd at 3.08 Å and 6 Bi at 3.55 Å. Pd has 4 La at 3.08 Å and 4 Bi at 3.08 Å. Bi has 4 Pd at 3.08 Å and 6 La at 3.55 Å.", "Formation energy: −1.022 eV per atom, from double hcp La (space group P6_3/mmc), fcc Pd (space group Fm-3m, ferromagnetic in BLYP, unlike the real metal) and rhombohedral Bi (space group R-3m).", "Magnetism: no moments. No lower state came from starting with parallel spins.", "Band gap (BLYP): none, or under 0.05 eV, as the valence and conduction bands touch or nearly do. They are at most 0.01 eV apart, and the search goes no further. The density of states at the Fermi level, averaged over about 0.1 eV, is under 0.02 per eV per atom."]}, "run_times": {"this_calculation": ["BLYP single point, 4 runs (3 atoms): from 2 s (7×7×7 k-mesh, light settings) to 9 s (7×7×7 k-mesh, spin-polarised, light settings) on 4 vCPUs, summing to 22 s.", "BLYP relaxation, 3 runs (3 atoms): from 3 s (432 k-points, 2 steps) to 23 s (13×13×13 k-mesh, 3 steps) on 4 vCPUs (AMD EPYC), summing to 47 s.", "BLYP single point with band energies, 3 runs (3 atoms, 8×8×8 k-mesh): from 7 s (bands at 2 k-points) to 21 s (bands at 256 k-points) on 4 vCPUs, summing to 43 s.", "Together these used 7.5 vCPU-minutes."]}}